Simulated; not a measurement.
{"formula": "Pt7Zn12", "space_group": "Pbam", "property": "plasma frequency and Fermi velocity", "method": {"name": "r²SCAN", "program": "The DFT code and BoltzTraP2 26.3.1", "known_error": "In our tests on 28 metals, its plasma frequencies missed the measured ones by 13% in the median and were mostly too high, most of all in the magnets Fe and FeSn, at 1.7 and 2.6 times the measured."}, "notes": ["BoltzTraP2 interpolated the bands from 3388 irreducible k-points. The sums over the Fermi surface are at 300 K, without spin–orbit coupling. The plasma frequency is Drude's, unscreened. All electrons are taken to have one mean free path λ, which isn't calculated. Correlations that make electrons heavier are left out."], "values": {"plasma_frequency_eV": 5.71, "rms_fermi_velocity_1e5_m_per_s": 8.73, "resistivity_times_mean_free_path_1e-16_ohm_m2": 13.9, "lowest_plasma_frequency_eV": 5.64, "highest_plasma_frequency_eV": 5.77, "resistivity_times_mean_free_path_along_best_axis_1e-16_ohm_m2": 13.1, "resistivity_times_mean_free_path_along_worst_axis_1e-16_ohm_m2": 14.6}, "structure": {"cell": {"a": 6.953, "b": 28.817, "c": 2.774}, "sites": [["Pt", "2a", 0, 0, 0], ["Pt", "4g", 0.0058, 0.1442, 0], ["Pt", "4g", 0.0381, 0.7188, 0], ["Pt", "4g", 0.0369, 0.5675, 0], ["Zn", "4h", 0.1236, 0.0713, 0.5], ["Zn", "4h", 0.1309, 0.6433, 0.5], ["Zn", "4h", 0.1399, 0.216, 0.5], ["Zn", "4h", 0.183, 0.492, 0.5], ["Zn", "4h", 0.2278, 0.8006, 0.5], ["Zn", "4h", 0.2547, 0.8986, 0.5]], "relaxed_in": "r²SCAN", "starting_structure": "a measured one from the Crystallography Open Database"}, "ground_state": {"method": "r²SCAN", "program": "dft", "energy_above_hull_meV_per_atom": 1, "magnetic_order": "none"}, "notes_on_the_results": {"notes": ["The plasma frequency is 5.77 eV along a, 5.73 along b and 5.64 along c, with a root mean square of 5.71. On their own k-mesh, these sums have 0.24 states per eV and atom at the Fermi level.", "The resistivity times λ is 13.1 × 10⁻¹⁶ Ω m² along c, 14.2 along a and 14.6 along b, with a harmonic mean of 13.9."]}, "run_times": {"this_property": ["r²SCAN single point with band energies, 22 runs (38 atoms, 80 k-points): from 46 s (bands at 42 k-points) to 4.6 min (bands at 424 k-points) on 16 vCPUs (AMD EPYC), summing to 67 min.", "BoltzTraP2, band interpolation and Boltzmann transport, 5 runs (38 atoms): from 6 s (22 bands, 42 irreducible k-points) to 22 s (24 bands, 1,320 irreducible k-points) on 4 vCPUs (AMD EPYC), summing to 64 s.", "BoltzTraP2, band interpolation and Boltzmann transport (38 atoms, 24 bands, 3,388 irreducible k-points): 33 s on 32 vCPUs (AMD EPYC).", "Together these used 18 vCPU-hours."]}}